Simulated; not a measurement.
{"formula": "RuCuZn2", "space_group": "Fm-3m", "property": "relaxed structure and formation energy", "method": {"name": "r²SCAN", "program": "dft", "known_error": "On alloys and other crystals with few anions or none in our tests, it missed measured formation enthalpies by 0.05 eV per atom and volumes by 1.5% on average. Its competing phases and elements may have used any of our builds. Put on one zero, their energies agreed within 0.13 meV per atom in nine of ten, but about one magnetic run in fifty ended in another state."}, "notes": ["A learned potential took the relaxation's first steps, and DFT finished it. No distortion of lower symmetry was looked for, except any that an order of spins or orbitals brings, so the crystal may be unstable against one.", "The hull is built from a list of measured and predicted phases of these elements, in the same method. Most of those were relaxed by a learned potential and then loosely by DFT, which in a few left the potential's cell as it was.", "In our tests the cohesive energies of 22 transition metals missed by 0.4 eV per atom on average, and a compound carries its elements' errors in proportion.", "The states at the Fermi level are averaged over about 0.1 eV.", "The formation energy is relative to hcp Ru, fcc Cu and hcp Zn."], "values": {"formation_energy_eV_per_atom": -0.052, "energy_above_hull_meV_per_atom": 85, "cohesive_energy_eV_per_atom": 3.34, "band_gap_eV": 0.0, "states_at_fermi_level_per_eV_per_atom": 0.25, "unenhanced_sommerfeld_coefficient_mJ_per_K2_per_mol_of_atoms": 0.59, "density_g_per_cm3": 9.53, "volume_Å3_per_atom": 12.87, "magnetic_order": "none", "dimensions_of_bonding": 3, "is_polar": false, "nearest_neighbours_Å": {"Cu–Zn": 2.56, "Ru–Zn": 2.56}, "neighbours": {"Ru": "8 Zn at 2.56 Å and 6 Cu at 2.95 Å", "Cu": "8 Zn at 2.56 Å and 6 Ru at 2.95 Å", "Zn": "4 Ru at 2.56 Å, 4 Cu at 2.56 Å and 6 Zn at 2.95 Å"}, "lowest_mixture_of_other_formulas": [{"formula": "RuZn3", "space_group": "I4/mmm", "share_of_atoms": 0.556, "formation_energy_eV_per_atom": -0.175, "structure_is_from": "the Materials Project"}, {"formula": "Cu3Zn", "space_group": "Pm-3m", "share_of_atoms": 0.333, "formation_energy_eV_per_atom": -0.076, "structure_is_by_analogy": true}, {"formula": "Ru", "share_of_atoms": 0.111}], "energy_above_that_mixture_meV_per_atom": 70}, "structure": {"cell": {"a": 5.904}, "sites": [["Ru", "4a", 0, 0, 0], ["Cu", "4b", 0.5, 0.5, 0.5], ["Zn", "8c", 0.25, 0.25, 0.25]], "relaxed_in": "r²SCAN", "before_relaxation": {"source": "a calculated one from the Alexandria database", "space_group": "Fm-3m", "cell": {"a": 5.987}, "sites": [["Ru", "4a", 0, 0, 0], ["Cu", "4b", 0.5, 0.5, 0.5], ["Zn", "8c", 0.25, 0.25, 0.25]]}}, "notes_on_the_results": {"notes": ["The crystal lies 85 meV per atom above another structure of this formula, one from Alexandria in space group P4/mmm. That structure has a formation energy of −0.137 eV per atom and 12.9 Å³ per atom, and is listed with 4 atoms in its primitive cell. On its own mesh of k-points, that structure's gap is zero in r²SCAN.", "No lower state came from starting with parallel or opposed spins."]}, "run_times": {"relaxation_and_ground_state": ["The learned potential PET-MAD, first guess at the structure, which DFT may not use (4 atoms): 9 s on 4 vCPUs (AMD EPYC).", "r²SCAN single point, 8 runs: from 4 s (4 atoms, 864 k-points, light settings) to 22 s (8 atoms, 432 k-points, spin-polarised, light settings) on 4 vCPUs (Intel Xeon), summing to 78 s.", "r²SCAN relaxation, 2 runs (4 atoms, 4 steps): 9 s (9×9×9 k-mesh) and 17 s (16×16×16 k-mesh) on 4 vCPUs (Intel Xeon).", "r²SCAN single point with band energies (4 atoms, 1,024 k-points, bands at 145 k-points): 10 s on 4 vCPUs (Intel Xeon).", "Together these used 8.2 vCPU-minutes."]}}